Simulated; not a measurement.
{"formula": "MgHgSn2As4", "space_group": "I-4", "property": "point defect", "of": {"defect": "O on As's site"}, "method": {"name": "r²SCAN+rVV10 supercell at one k-point, searched from several starting structures in PBEsol, corrected for its size, and set against HSE06's band edges", "program": "VASP 6.6.1, with our DFT code for the band edges and the permittivity, and pydefect 0.10.1 for the correction"}, "notes": ["Charges from +1 to −1 were calculated, in a supercell of 48 atoms whose images lie 11.3 Å apart. There, at one mean-value k-point, away from Γ, VASP relaxed twelve defect structures with PBEsol, and then, with r²SCAN+rVV10, the best at each charge that the defect held. A relaxation stops, often at its first step in the second functional, once it is predicted to gain under 4 meV more in the first or 8 meV in the second, and that gain is counted. One that runs out of steps may have up to 50 meV left. The size correction (after Kumagai and Oba) uses a static permittivity of 15.8 to 17.1 by axis, from our DFT code's perturbation theory with r²SCAN. That functional gives this crystal a direct gap of only 0.19 eV, so the permittivity is a rough one, from a coarse k-mesh that avoids the points of high symmetry.", "O₂ is taken as no richer than at 1000 K and 1 bar, and all else is at 0 K.", "The remaining notes are on the crystal's structure and ground state.", "The ground state's two gaps alone don't show whether spin–orbit coupling has inverted the bands."], "caution": "Some of these results are doubtful; see the notes after them.", "structure": {"cell": {"a": 6.095, "c": 11.921}, "sites": [["Mg", "2a", 0, 0, 0], ["Hg", "2c", 0, 0.5, 0.25], ["Sn", "2b", 0, 0, 0.5], ["Sn", "2d", 0, 0.5, 0.75], ["As", "8g", 0.2467, 0.2518, 0.8766]], "relaxed_in": "r²SCAN+rVV10", "starting_structure": "a calculated one from the Open Quantum Materials Database"}, "values": {"host_band_gap_eV": 0.46, "stable_charges": [1, 0], "transition_levels": [{"charges": "+1/0", "above_valence_band_eV": 0.45, "below_conduction_band_eV": 0.0, "kind": "shallow donor"}], "formation_energy_with_fermi_level_at_valence_band_top_eV": {"+1": 2.46, "0": 2.91, "-1": 3.84}, "formation_energy_with_fermi_level_in_mid_gap_eV": 2.69, "growth_for_these_energies": {"favours_the_defect": "most", "chemical_potentials_from_elements_at_0_K_eV": {"O": -4.67, "As": -0.03}, "in_equilibrium_with": ["the phases into which the crystal would decompose, in its place", "solid MgSnAs₂ from the Materials Project", "solid SnAs (structure by analogy)", "solid MgO from the Materials Project"]}}, "ground_state": {"method": "r²SCAN+rVV10", "program": "our DFT code", "energy_above_hull_meV_per_atom": 13, "magnetic_order": "none"}, "notes_on_the_results": {"notes": ["Aligned by the mean electrostatic potential, HSE06's valence-band top lies 0.15 eV below r²SCAN+rVV10's, and its conduction-band bottom 0.15 eV above r²SCAN+rVV10's, whose gap is 0.16 eV with the supercell's settings. These values leave out spin–orbit coupling, which narrows the ground state's gap by 0.09 eV. Unless it is said below, a deep level stays put while those edges move, so its depth changes by that edge's shift.", "The level (+1/0) is shallow: no deeper state of its electron was found by a search that began in PBEsol, and a hydrogen-like model with a calculated band mass of 0.056 free-electron masses binds it by under 0.01 eV. No negative state was found to be stable in the gap (though the crossing (+1/−1) lies only 0.24 eV inside the conduction band).", "At a charge of +1, it has 1 Mg at 2.01 Å and 2 Sn at 2.16 Å, where As had 1 Mg at 2.60 Å, 2 Sn at 2.61 Å and 1 Hg at 2.65 Å (of which 1 Hg is now 3.84 Å away), and lies 0.7 Å off the site.", "At a charge of −1 it or the atoms near it can rearrange, but the best such structure that was found misses being stable by 0.48 eV where it comes nearest: it has 1 Mg at 1.91 Å and 2 Sn at 1.98 to 2.59 Å, where As had 1 Mg at 2.60 Å, 2 Sn at 2.61 Å and 1 Hg at 2.65 Å (of which 1 Hg is now 3.64 Å away), and lies 0.8 Å off the site.", "These energies put the crystal 13 meV per atom above its competing phases of other formulas, which is within the functional's error, so it is taken as level with them, which narrows the chemical potentials' range or fixes them.", "With so narrow a gap in r²SCAN the bands are far from parabolic, so the band mass is rough, and so is a shallow level's depth. Only the nearest neighbours are listed, so longer bonds may be left out.", "The remaining notes are on the crystal's structure and ground state.", "In r²SCAN+rVV10, a gap as narrow as this crystal's is often half the real one, or less."], "on_the_method": {"known_error": "Twenty donors' levels were 0.15 eV from measured ones on average, but the seven deeper than 0.1 eV were 0.4 off and the worst 1.4; formation energies were 0.5 eV off for Schottky and Frenkel pairs, nearly all in halides, and a like calculation of neutral oxygen vacancies was 0.8 eV off."}}, "run_times": {"this_property": ["Our DFT code, r²SCAN single point, 2 runs (8 atoms): 10 s (4×4×4 k-mesh) and 21 s (200 k-points) on 4 vCPUs (Intel Xeon Platinum 8259CL).", "Our DFT code, r²SCAN single point with band energies, 3 runs (8 atoms, 5×5×5 k-mesh): from 15 s (bands at 3 k-points) to 30 s (bands at 97 k-points) on 4 vCPUs (Intel Xeon), summing to 62 s.", "Our DFT code, HSE06 single point (8 atoms, 75 k-points): 71 s on 16 vCPUs (AMD EPYC).", "Our DFT code, HSE06 single point with band energies (8 atoms, 75 k-points, bands at 3 k-points): 2.0 min on 16 vCPUs (AMD EPYC).", "Our DFT code, r²SCAN single point with band energies (8 atoms, 75 k-points, bands at 4 k-points): 12 s on 4 vCPUs (AMD EPYC).", "Our DFT code, r²SCAN DFPT permittivity and Born charges with their ground state (8 atoms, 4×4×4 k-mesh): 3.4 min on 16 vCPUs (AMD EPYC).", "Our DFT code, r²SCAN DFPT Γ-point phonons with their ground state (8 atoms, 4×4×4 k-mesh): 11 min on 16 vCPUs (AMD EPYC).", "pydefect, finite-size charge corrections, 14 runs: 2 to 4 s each on 4 vCPUs, summing to 37 s.", "Its runs, timed or not, include those on the perfect crystal, and any on an element, but not those behind its hull of competing phases."]}}